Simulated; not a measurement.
{"formula": "Ga2O3", "space_group": "R-3c", "property": "barrier to an ion's migration", "of": {"ion": "O", "charge": -2, "mechanism": "vacancy", "path": "the easiest"}, "method": {"name": "r²SCAN in a supercell, on paths from nudged elastic bands in the learned potential PET-MAD", "program": "The DFT code, with UPET 0.3.1 and ASE 3.30 for the paths", "known_error": "For doubly charged ions in crystals without moments we have compared only four barriers with measurements, which plain r²SCAN missed by 0.1 to 0.3 eV, three of them too low."}, "notes": ["The barrier is the least energy, above the lowest form of one isolated vacancy, at which the hops that were found join into an endless path. The energy to make the vacancy, its binding to other defects, and zero-point motion are left out.", "The supercell has 80 atoms and repeats every 10.0 Å, with the crystal's lattice held. The vacancy is made by removing O²⁻, against a uniform background charge, so no polaron goes with it.", "The potential's own values and the size corrections come from structures that the learned potential PET-MAD relaxed and DFT didn't. The potential was trained on r²SCAN, and has no notion of charge.", "Each energy has its own size correction, for the strain between the defect and its periodic copies, which the potential finds in a cell of 320 atoms. By a sum over point charges, the charge's interaction with its copies makes the barrier too high by about 0.5 eV divided by the static permittivity, which wasn't calculated.", "The search follows a limited number of forms and hops, and can miss a lower path.", "Fixed settings of the search for hops, unless a run says otherwise: BFGS relaxes the defect's forms to 0.015 eV/Å or for 150 steps, whichever comes first. A band starts with 5 to 9 images between its ends, and has springs of 1 eV/Å² and the improved tangent. FIRE moves it to 0.3 eV/Å or for 25 steps, and then, with its top image climbing and looser limits for the others, to 0.04 eV/Å or for 80 steps. A band that passes a resting place is split there. A top image that hasn't settled is then moved on its own, by BFGS. A hop is given up if its ends relax to other places, if over 0.12 eV/Å is left on its top image, or if an atom jumps over 2.2 Å between images. In a larger cell BFGS relaxes each form and saddle to 0.01 eV/Å or for 110 steps, with a saddle kept from moving along its band. Any band still running 120 minutes into the search is stopped, and so is any relaxation at 180 minutes.", "Fixed settings of DFT's correction of a hop: it takes up to 10 quasi-Newton steps, which start from the potential's force constants and move no atom over 0.2 Å. They end once the next is predicted to change the energy by under 0.02 eV, or 0.06 after the last that is allowed, and that change is added. A saddle whose first forces reach 0.15 eV/Å (rms) is also tested by a step off it.", "The remaining notes are on the crystal's structure and ground state.", "The measured crystal that matches it was made under high pressure, and may be only metastable at normal pressure.", "A real form can lie above another if it is made at high pressure or temperature. DFT can also misrank two forms, as r²SCAN puts rutile above anatase, and hcp Co above bcc.", "The gap in r²SCAN is typically 20 to 30% too narrow, by our tests."], "caution": "The crystal's structure or ground state is in some doubt; see the notes after the results.", "structure": {"cell": {"a": 4.984, "c": 13.443}, "sites": [["Ga", "12c", 0, 0, 0.1446], ["O", "18e", 0.3036, 0, 0.25]], "relaxed_in": "r²SCAN", "starting_structure": "a measured one from the Crystallography Open Database"}, "values": {"barrier_eV": 1.39, "path_crosses_the_crystal": "in all three directions", "hops_calculated_in_DFT": [{"between": "two O sites", "length_Å": 2.84, "direction": "along ⟨201⟩", "saddle_above_the_lowest_form_eV": 1.39}], "neighbours_of_the_moving_ion": {"at_the_limiting_saddle": "2 Ga at 1.86 to 2.07 Å, 1 more Ga at 2.29 Å and 5 O at 2.54 to 2.92 Å", "nearest_other_atom_there": "Ga at 2.59 Å", "nearest_Ga_there_had_they_not_moved": "1.77 to 2.18 Å", "nearest_Ga_when_it_is_on_its_lattice_site": "4 at 1.93 to 2.07 Å"}, "size_correction_in_the_barrier_eV": 0.04, "by_the_learned_potential_alone": {"barrier_eV": 1.43, "energies_along_the_limiting_hop_without_size_correction_eV": [0.0, 0.33, 1.03, 1.39, 0.9, 0.27, 0.0], "limiting_hop_bows_by_Å": 0.4}}, "ground_state": {"method": "r²SCAN", "program": "dft", "energy_above_hull_meV_per_atom": 18, "magnetic_order": "none"}, "notes_on_the_results": {"notes": ["On the potential's vacancy and saddle, r²SCAN found forces of 0.09 eV/Å (rms). Relaxing them in r²SCAN moved atoms by up to 0.04 Å. That took 1 step for the vacancy and 1 step for the saddle.", "In the supercell the potential has 1.39 eV for the saddle that limits its own easiest path, and on the same structures, with no atom moved, a second potential, PET-OMat, has 1.17 eV.", "The remaining notes are on the crystal's structure and ground state.", "The crystal lies 18 meV per atom above another structure of this formula, a measured one (COD 2004987) in space group C2/m."]}, "run_times": {"this_property": ["The learned potential PET-MAD, relaxations and nudged elastic bands for a vacancy's hops (79 atoms, at least 4 paths, minima and saddles relaxed again with 319 atoms): 3.3 min on 16 vCPUs (AMD EPYC).", "The learned potential PET-MAD, finite-difference Hessian to precondition DFT's steps, 2 runs (79 atoms): 54 to 57 s each on 4 vCPUs (Intel Xeon).", "r²SCAN single point, 4 runs (79 atoms, 1 k-point, charged cell): 19 to 54 s each on 4 vCPUs, summing to 2.4 min.", "Together these used 70 vCPU-minutes."]}}